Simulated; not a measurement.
{"material": "amorphous Ge₆Se₄₉Te₄₅", "nominal_atomic_percent": {"Ge": 6.0, "Se": 49.0, "Te": 45.0}, "how_its_cells_were_made": "A learned potential (a NEP) cooled 6 melts of about 100 atoms (starting temperature 1200 K) at 0.7 K/ps, under 0.3 GPa, and another, PET-MAD, annealed them. VASP, in r²SCAN+rVV10 without spin, then relaxed each glass's atoms and volume at 0 K. The melts were cooled under a load, which was chosen to bring six trial glasses near their measured densities. So fast a quench leaves more disorder than a real glass has, and the composition may really crystallise or unmix.", "cell": "Number 3 of 6. One cell's values scatter about the glass's.", "atoms_in_the_cell": {"Ge": 6, "Se": 49, "Te": 45}, "structure": {"method": "A learned potential's quench, last relaxed in r²SCAN+rVV10 by our DFT code.", "cubic_cell_side_angstrom": 14.918, "positions_angstrom": {"Ge": [[11.69, 0.99, 9.98], [1.31, 6.6, 3.2], [6.0, 3.56, 4.4], [12.86, 5.95, 4.75], [8.53, 14.51, 9.48], [3.21, 9.28, 4.93]], "Se": [[7.13, 5.92, 11.36], [9.53, 12.15, 3.5], [6.66, 14.45, 3.36], [13.32, 12.56, 2.54], [12.0, 7.66, 3.36], [2.57, 2.25, 10.03], [11.22, 4.31, 4.77], [0.52, 5.72, 13.02], [0.29, 8.51, 2.22], [14.79, 4.86, 3.98], [10.02, 0.98, 8.26], [8.46, 12.51, 14.78], [8.66, 14.74, 11.85], [8.14, 4.22, 10.19], [10.42, 8.99, 10.66], [10.05, 7.18, 4.81], [4.31, 6.31, 13.03], [8.18, 2.72, 4.92], [6.35, 9.49, 13.03], [14.86, 8.39, 10.02], [8.87, 12.28, 8.81], [8.97, 14.47, 3.0], [3.26, 10.85, 11.8], [4.37, 7.68, 9.95], [11.8, 0.56, 4.53], [13.09, 12.47, 6.55], [3.28, 12.42, 2.08], [9.74, 9.57, 5.0], [11.99, 8.47, 13.92], [0.02, 14.82, 12.31], [2.61, 6.98, 5.17], [13.76, 1.41, 5.56], [13.58, 2.22, 9.33], [11.1, 2.5, 0.85], [1.51, 10.91, 4.99], [5.58, 14.88, 0.06], [4.54, 9.94, 6.81], [4.58, 9.0, 3.01], [6.2, 5.91, 4.34], [12.15, 9.34, 7.47], [0.73, 11.7, 14.66], [7.84, 3.65, 7.07], [7.79, 3.27, 13.85], [10.79, 2.0, 11.95], [12.66, 10.84, 13.3], [3.55, 0.6, 14.09], [2.4, 5.25, 1.57], [6.31, 0.3, 8.88], [12.14, 13.57, 10.32]], "Te": [[0.07, 1.81, 14.02], [14.91, 4.96, 0.57], [3.07, 0.23, 4.08], [5.47, 11.4, 2.76], [7.48, 6.35, 6.53], [8.2, 2.78, 1.34], [6.7, 14.3, 6.0], [11.62, 4.67, 14.68], [8.88, 5.83, 1.79], [5.28, 3.21, 1.97], [5.65, 13.75, 11.03], [8.56, 5.77, 13.75], [6.35, 7.74, 14.85], [5.95, 12.38, 13.98], [11.15, 11.52, 1.66], [4.07, 13.53, 6.06], [7.33, 9.42, 5.88], [0.79, 7.52, 7.72], [8.63, 8.64, 1.38], [9.51, 12.23, 12.51], [6.87, 10.94, 9.77], [10.18, 5.31, 8.92], [2.88, 9.34, 8.76], [12.66, 13.76, 12.79], [1.64, 0.49, 0.99], [14.29, 9.52, 4.38], [2.24, 2.51, 5.42], [3.23, 11.17, 14.64], [4.33, 5.61, 8.32], [4.71, 2.9, 6.62], [9.6, 9.09, 13.18], [1.84, 4.6, 9.03], [2.05, 7.66, 13.31], [12.83, 6.8, 7.33], [8.42, 8.93, 8.56], [4.68, 2.77, 11.29], [12.36, 3.34, 7.18], [12.7, 3.76, 12.14], [12.76, 0.13, 2.22], [2.93, 13.11, 10.72], [14.83, 14.2, 6.69], [3.85, 3.85, 13.66], [11.44, 6.52, 11.04], [0.16, 10.67, 12.38], [13.97, 10.6, 8.77]]}}, "density": {"method": "The volume that VASP's r²SCAN+rVV10 gave after the learned potential's quench.", "known_error": "It was about 4% under the measured density in 32 chalcogenide glasses and films.", "g_per_cm3": 5.02}, "thermal_conductivity": {"method": "Calculated by the harmonic theory of Allen and Feldman, in r²SCAN+rVV10 without spin, by our plane-wave PAW DFT code. That relaxed the cell's atoms again at its volume, to 0.003 eV/Å, and found its force constants by perturbation theory, at 300 eV and Γ. They were interpolated to 4×4×4 wavevectors. The long-ranged forces of the Born charges are left out in this cell, where the filled and empty levels at that k-point, which may be a defect's, lie within 0.5 eV, and the levels there are smeared by 0.05 eV. A mode's diffusivity sums its couplings to the others by the heat flux, and we gave that sum's delta function a Gaussian's standard deviation of 0.3 meV, which is four spacings of the lower half of the modes. The modes have Bose–Einstein statistics, and the structure is frozen at every temperature. Anharmonicity, the long free paths of sound waves, any electrons' heat and a film's interfaces are left out.", "known_error": "It usually reads low, and it failed its check on changes. For about 35 chalcogenide glasses and films at room temperature, it gave a median of about 0.75 of the measured value, and 0.6 to 1.15 for eight in ten. Most bulk selenides read about 0.7, as did Ge₂Sb₂Te₅, the best-measured film, while one laboratory's films and two Te-rich glasses mostly read high. It followed the changes among bulk Ge–Ga–Se glasses, but among like tellurides it did worse than assuming none. Other temperatures are unchecked, and many such glasses soften or crystallise below 600 K.", "at_300_k_w_per_m_k": 0.137, "along_x_y_and_z_at_300_k_w_per_m_k": [0.143, 0.135, 0.131], "by_temperature_w_per_m_k": {"100 K": 0.129, "150 K": 0.134, "200 K": 0.135, "250 K": 0.136, "300 K": 0.137, "400 K": 0.137, "500 K": 0.137, "600 K": 0.137}}, "run_times": ["r²SCAN+rVV10 relaxation, perturbation theory and Allen–Feldman sums in our DFT code (100 atoms): 3,024 s on 16 vCPUs (AMD EPYC)."]}